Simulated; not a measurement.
{"formula": "Sr3Pd2P4", "space_group": "C2/m", "property": "orbital make-up of the electronic states", "method": {"name": "r²SCAN, with Löwdin's projections of the states", "program": "our DFT code", "known_error": "In our tests on 61 crystals, our DFT code and VASP agreed within 0.05 eV on a centre and 1 point on a share nine times in ten, but another choice of orbitals often changes a share by 10 to 60% of itself, and typically moves a centre by 0.1 eV, or by 0.3 for an early metal's d and 0.7 for a metal's p."}, "notes": ["Our DFT code projects the states on free atoms' orbitals, made orthogonal by Löwdin's method, and our own script averages over energy, so counts and shares are approximate.", "A shell's centre is the mean energy of the middle 80% of its filled states, over all its element's atoms, and its marks are the means around their 10% and 90% points. Its count includes its share of the bonds, so a formally empty shell has one too.", "Energies are from the Fermi level, and states are counted down to −12 eV, or −17 for P 3p. A shell may have gaps between its marks, so its centre is a mean and needn't be a level. Weight in a distant band can pull a mark far out, and the centre too.", "Densities of states are of both spins, and are converged to about 5%, except beside narrow peaks and in dips. Those at the Fermi level are averaged over about 0.1 eV, so beside a steep edge they take in its tail.", "The rest of the states lies in shells that aren't named, such as most elements' outer s, or in no orbital, as between the atoms. Most metals' empty p shells aren't projected on, so their neighbours' counts and shares take in part of that weight.", "The empty d shell of Sr is projected on for the shares, and not for the counts.", "The d shell of Sr is wide enough to take in part of the neighbours' states, so its weight at the Fermi level can be too high."], "values": {"filled_shells": {"Pd 4d": {"electrons_per_atom": 9.4, "centre_eV": -3.23, "lower_mark_eV": -4.8, "upper_mark_eV": -1.6}, "P 3p": {"electrons_per_atom": 4.0, "centre_eV": -3.4, "lower_mark_eV": -6.6, "upper_mark_eV": -0.7}}, "states_at_the_fermi_level_per_eV_per_atom": 0.35, "mean_states_per_eV_per_atom_in_ranges_from_the_fermi_level": {"−1.5 to 0 eV": 0.46, "−0.3 to 0 eV": 0.46, "0 to 0.3 eV": 0.24, "0 to 1.5 eV": 0.2}, "shares_at_the_fermi_level_percent": {"P 3p": 52, "Sr 4d": 22, "Pd 4d": 19, "the rest": 7}, "states_at_the_fermi_level_per_eV_per_atom_of_its_element": {"Sr 4d": 0.23, "Pd 4d": 0.3, "P 3p": 0.41}}, "structure": {"cell": {"a": 11.267, "b": 4.184, "c": 8.284, "beta": 96.72}, "sites": [["Sr", "2a", 0, 0, 0], ["Sr", "4i", 0.3349, 0, 0.3321], ["Pd", "4i", 0.388, 0, 0.7226], ["P", "4i", 0.0532, 0, 0.3922], ["P", "4i", 0.2777, 0, 0.9461]], "relaxed_in": "r²SCAN", "starting_structure": "a calculated one from the Alexandria database"}, "ground_state": {"method": "r²SCAN", "program": "our DFT code", "energy_above_hull_meV_per_atom": 0, "magnetic_order": "none"}, "notes_on_the_results": {"notes": ["Within 1.5 eV of the Fermi level the density of states, per eV and atom and averaged over about 0.1 eV, is highest (0.63) at −1.20 eV. Within 1.5 eV of the Fermi level it is lowest (0.054) at +0.80 eV."]}, "run_times": {"this_property": ["Our DFT code, r²SCAN single point with density of states, 2 runs (9 atoms, 405 k-points, 2,312-point k-mesh for the density of states): 38 to 39 s each on 16 vCPUs (AMD EPYC).", "Of these, the runs added for the analysis of the shells (methods run: r²SCAN) used 10 vCPU-minutes.", "Of these, the runs added for the analysis of the Fermi level (methods run: r²SCAN) used 10 vCPU-minutes.", "A calculation may also rest on runs that weren't added for it."]}}